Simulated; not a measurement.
{"formula": "SiB3", "space_group": "Imma", "property": "surface energy and band edges", "of": {"face": "(1 1 0)", "termination": "half a plane of B, with Si at 0.14 Å and 2 B at 0.51 Å beneath it as cut"}, "method": {"name": "r²SCAN on a slab, with HSE06 for the band edges that are marked so", "program": "dft", "known_error": "In our tests on ten faces, ionisation energies were on average 0.4 eV off in HSE06 and 0.8 in r²SCAN, and up to 1.1 and 1.7 too low (MgO), and seven faces' affinities 0.3 and 0.4 eV off on average, and up to 0.9 and 1.2; the surface energy is untested."}, "notes": ["The cut leaves half of one plane on each side, and a face that ends in a whole plane can have very different values.", "The cut breaks 25.6 B–B (1.75 to 1.85 Å), 10.7 Si–Si (2.33 to 2.58 Å) and 4.3 Si–B (2.03 Å) bonds per nm², for the two new faces together.", "The slab is bare and stoichiometric. A learned potential (PET-OMat) chose its cut and starting positions, from which r²SCAN relaxed it, with its middle held. A reconstruction may have been missed.", "The remaining notes are on the crystal's structure and ground state.", "The gap in r²SCAN is typically 20 to 30% too narrow, by our tests."], "caution": "Some of these results are doubtful; see the notes after them.", "values": {"surface_energy_J_per_m2": 2.05, "ionisation_energy_eV": 5.16, "electron_affinity_eV": 3.61, "ionisation_energy_hse06_eV": 5.56, "electron_affinity_hse06_eV": 3.38, "gap_at_face_eV": 1.54, "tensile_surface_stress_averaged_over_directions_N_per_m": 1.0, "outer_atoms_move_out_from_slab_middle_A": {"B": -0.13}}, "structure": {"cell": {"a": 8.364, "b": 12.555, "c": 6.205}, "sites": [["Si", "8h", 0, 0.1546, 0.0025], ["Si", "8i", 0.2315, 0.25, 0.5637], ["B", "8h", 0, 0.0691, 0.7287], ["B", "8h", 0, 0.0744, 0.2764], ["B", "16j", 0.1107, 0.1126, 0.5027], ["B", "16j", 0.1749, 0.0016, 0.3447]], "relaxed_in": "r²SCAN", "starting_structure": "a calculated one from the Materials Project", "slab": {"atoms": 96, "thickness_A": 20.9, "surface_cell": {"a": 6.21, "b": 8.16, "gamma": 67.6}}}, "ground_state": {"method": "r²SCAN", "program": "dft", "energy_above_hull_meV_per_atom": 0, "magnetic_order": "none"}, "notes_on_the_results": {"notes": ["Relaxing forms new B–B bonds of 1.67 Å in place of severed ones.", "It moves B atoms by up to 2.0 Å, so the values are of a face that has rearranged, and may no longer end as it was cut.", "Another cut of this face gives 2.08 J/m²."]}, "run_times": {"this_property": ["The learned potential PET-OMat, first guess at the structure, which DFT may not use (32 atoms): 10 s on 4 vCPUs (Intel Xeon).", "The learned potential PET-OMat, screening and relaxations of candidate slabs, 4 runs: from 3.0 min (at most 128 atoms, 1 face) to 11 min (at most 128 atoms, 12 faces) on 16 vCPUs (AMD EPYC), summing to 24 min.", "r²SCAN single point, 17 runs: from 5 s (32 atoms, 120 k-points) to 6.7 min (192 atoms, 35 k-points, cell with vacuum) on 16 vCPUs, summing to 20 min.", "r²SCAN single point, 3 runs: from 10 s (32 atoms, 4×4×4 k-mesh) to 25 s (64 atoms, 4 k-points, cell with vacuum) on 4 vCPUs (AMD EPYC), summing to 52 s.", "r²SCAN relaxation in a fixed cell, 9 runs (cell with vacuum): from 48 s (64 atoms, 6 k-points, 4 steps) to 3.1 min (96 atoms, 25 k-points, 6 steps) on 16 vCPUs, summing to 16 min.", "r²SCAN single point with band energies, 3 runs (96 atoms, cell with vacuum): from 51 s (20 k-points, bands at 16 k-points) to 1.7 min (16 k-points, bands at 13 k-points) on 16 vCPUs (AMD EPYC), summing to 3.6 min.", "r²SCAN single point with band energies, 2 runs (32 atoms, bands at 1 k-point): 18 s (32 k-points) and 20 s (36 k-points) on 4 vCPUs (Intel Xeon).", "HSE06 single point with band energies (32 atoms, 36 k-points, bands at 2 k-points): 52 s on 16 vCPUs (AMD EPYC).", "HSE06 single point, 4 runs (64 atoms, cell with vacuum): from 3.0 min (4 k-points) to 29 min (9 k-points) on 16 vCPUs, summing to 40 min.", "Together these used 28 vCPU-hours.", "These runs were for 5 cuts of its faces together."]}}